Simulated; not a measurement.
{"formula": "C8H5NO2", "space_group": "P-1", "property": "spin–orbit splittings at the band edges", "method": {"name": "r²SCAN with spin–orbit coupling", "program": "dft", "known_error": "In our tests on 11 semiconductors with no atom heavier than tellurium, r²SCAN's split-off energies were typically 5% under the measured ones (in Carrier and Wei, arXiv:cond-mat/0403409), while its gaps are usually too narrow, and its spin splittings have had only one test against measurement (Sakano et al., arXiv:1205.3005)."}, "notes": ["The bands, and so the gap, were made self-consistent with spin–orbit coupling, with no atom moved.", "The crystal has an inversion, which with time reversal keeps every level twofold, so no band's spins are split.", "Coordinates of k are in the reciprocal axes of the conventional cell.", "The remaining notes are on the crystal's structure and ground state.", "In a crystal of molecules, the gap in r²SCAN+rVV10 was typically 35 to 45% narrower than by G₀W₀ in our tests."], "values": {"r²SCAN_gap_without_the_coupling_eV": 2.45, "r²SCAN_gap_with_the_coupling_eV": 2.45, "valence_top_at": "near k = (0.31, −0.37, 0.08)", "conduction_bottom_at": "zone-boundary point k = (0.5, 0, 0)", "valence_spin_splitting_meV": 0, "valence_spin_splitting_coefficient_α_eV_Å": 0, "conduction_spin_splitting_meV": 0, "conduction_spin_splitting_coefficient_α_eV_Å": 0}, "structure": {"cell": {"a": 3.657, "b": 7.132, "c": 12.333, "alpha": 95.21, "beta": 92.82, "gamma": 100.25}, "sites": [["C", "2i", 0.0114, 0.4616, 0.2121], ["C", "2i", 0.0613, 0.8937, 0.2899], ["C", "2i", 0.0767, 0.2635, 0.6553], ["C", "2i", 0.102, 0.4565, 0.6895], ["C", "2i", 0.1804, 0.5473, 0.1281], ["C", "2i", 0.2135, 0.9009, 0.1895], ["C", "2i", 0.2663, 0.5921, 0.6196], ["C", "2i", 0.2826, 0.7442, 0.1115], ["H", "2i", 0.0371, 0.6935, 0.7979], ["H", "2i", 0.0525, 0.0331, 0.3321], ["H", "2i", 0.182, 0.2306, 0.5765], ["H", "2i", 0.2539, 0.451, 0.0628], ["H", "2i", 0.4169, 0.061, 0.0842], ["O", "2i", 0.3213, 0.0729, 0.1577], ["O", "2i", 0.4405, 0.7934, 0.028], ["N", "2i", 0.4011, 0.7083, 0.5667]], "relaxed_in": "r²SCAN+rVV10", "starting_structure": "a measured one from the Crystallography Open Database"}, "ground_state": {"method": "r²SCAN+rVV10", "program": "dft", "energy_above_hull_meV_per_atom": 336, "magnetic_order": "none"}, "notes_on_the_results": {"notes": ["Without the coupling, neither edge is a threefold level that lies clear of the other bands, so no split-off energy is given.", "The remaining notes are on the crystal's structure and ground state.", "Its volume ends 7% smaller than in the measured structure from which it began. The calculation leaves out thermal and zero-point expansion.", "Another structure of this formula, one from the Materials Project in space group P2_1/c, made of separate C₈H₅O₂N molecules whose atoms are bonded differently, lies 133 meV per atom below the crystal."]}, "run_times": {"this_property": ["r²SCAN single point, 2 runs (32 atoms): 4 s (36 k-points) and 13 s (144 k-points) on 16 vCPUs (AMD EPYC).", "r²SCAN single point with band energies, 3 runs (32 atoms, 36 k-points): from 6 s (bands at 128 k-points) to 9 s (bands at 60 k-points) on 16 vCPUs (AMD EPYC), summing to 22 s.", "r²SCAN+SOC single point with band energies (32 atoms, 36 k-points, with a search for the band edges over many further k-points): 16 s on 16 vCPUs (AMD EPYC).", "Together these used 15 vCPU-minutes."]}}